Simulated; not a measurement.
{"formula": "TaVW6", "space_group": "P4/mmm", "property": "Bader charges", "method": {"name": "r²SCAN, with Bader's analysis of the density", "program": "our DFT code", "known_error": "In our tests on over 100 crystals, our DFT code's and VASP's mean charges of an element differed by 0.01 e in the median, and by about 0.3 e at most, in perchlorates, where our DFT code's match a calculation with all the electrons."}, "notes": ["Sites are numbered by element in the order of the structure's list, and are given only where an element's atoms differ by 0.05 e or more.", "A Bader charge is not an oxidation state: in a salt it's usually smaller, and in an alloy it also counts how the atoms share the space.", "Our own script averages the atoms' charges, and gives any maximum of the density on a bond between two like atoms of a non-metal or metalloid to those atoms.", "Electrons between the atoms, as in an electride, count as an atom's unless the density has a maximum there.", "The values leave out spin–orbit coupling."], "values": {"mean_charges_e": {"Ta": 0.79, "V": 0.86, "W": -0.27}, "charges_of_unlike_sites_e": {"W1": -0.19, "W2": -0.17, "W3": -0.32}, "mean_basin_volumes_Å3": {"Ta": 13.7, "V": 10.2, "W": 17.0}}, "structure": {"cell": {"a": 4.467, "c": 6.325}, "sites": [["Ta", "1a", 0, 0, 0], ["V", "1d", 0.5, 0.5, 0.5], ["W", "1b", 0, 0, 0.5], ["W", "1c", 0.5, 0.5, 0], ["W", "4i", 0, 0.5, 0.2548]], "relaxed_in": "r²SCAN", "starting_structure": "a calculated one from the Open Quantum Materials Database"}, "ground_state": {"method": "r²SCAN", "program": "our DFT code", "energy_above_hull_meV_per_atom": 14, "magnetic_order": "none"}, "run_times": {"this_property": ["Our DFT code, r²SCAN single point with Bader charges (8 atoms, 720 k-points): 55 s on 4 vCPUs (AMD EPYC)."]}}